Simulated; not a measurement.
{"formula": "Sc2Co2Ge", "space_group": "Immm", "property": "magnetic ground state among collinear orders", "method": {"name": "r²SCAN", "program": "dft", "known_error": "On metals of V to Ni other than oxides and halides in our tests, it told rightly whether a magnet has a net moment or is an antiferromagnet in 82 of 96, made strong magnets' net moments 14% too large on average, and gave moments to 13 of 22 that have no magnetic order. Its competing phases and elements may have used any of our builds. Put on one zero, their energies agreed within 0.13 meV per atom in nine of ten, but about one magnetic run in fifty ended in another state."}, "notes": ["The moments are spins alone, and a site's is that within a sphere whose radius is about 0.4 of its atom's shortest bond.", "Moments that are too large can reverse the polarisation's sign, as they do in iron.", "r²SCAN puts the magnetic metals Cr, Fe and Co too low in energy beside many of their compounds, so one that has been made can seem unstable, most of all where that element is among its competing phases.", "In our tests r²SCAN made most magnetic metals' net moments too large, a few by over half. A weak moment can be several times too large, and even a large one may not be real."], "caution": "Some of these results are doubtful; see the notes after them.", "structure": {"cell": {"a": 3.972, "b": 5.045, "c": 7.857}, "sites": [["Sc", "4i", 0, 0, 0.2961], ["Co", "4g", 0, 0.2799, 0], ["Ge", "2b", 0, 0.5, 0.5]], "relaxed_in": "r²SCAN", "starting_structure": "a calculated one from the Alexandria database"}, "values": {"magnetic_order": "ferromagnetic", "kind_of_order_is_decided_in_this_method": true, "net_moment_μB_per_formula_unit": 1.01, "magnetisation_T": 0.15, "site_moments_μB": {"Sc": -0.3, "Co": 1.14, "Ge": 0.03}, "spin_polarisation_at_fermi_level_percent": -13, "list_of_orders": [{"order": "parallel spins", "energy_meV_per_magnetic_atom": 0}, {"order": "spins opposed in none of the Co–Co pairs at 2.82 Å, half at 3.97 Å and 1/4 at 4.41 Å", "energy_meV_per_magnetic_atom": 36}, {"order": "spins opposed in all of the Co–Co pairs at 2.82 Å, none at 3.97 Å and half at 4.41 Å", "energy_meV_per_magnetic_atom": 36}, {"order": "spins opposed in all of the Co–Co pairs at 2.82 Å, all at 3.97 Å and half at 4.41 Å", "energy_meV_per_magnetic_atom": 38}]}, "ground_state": {"method": "r²SCAN", "program": "dft", "energy_above_hull_meV_per_atom": 100}, "notes_on_the_results": {"notes": ["By their coarse meshes of k-points, the list's energies can be several meV off.", "The polarisation is averaged over about 0.1 eV, and is negative since it favours the minority spin.", "The opposed moments on Sc are too small to count in the order's name, and over 0.5 μB they would make it ferrimagnetic.", "This is the lowest state found from 12 collinear starts. The list's distances and energies, per Co, are from rougher runs with fewer k-points, on the structure relaxed from parallel spins. With the two compared states relaxed and with the full k-points, the best other state (spins opposed in none of the pairs at 2.82 Å, all at 3.97 Å and half at 4.41 Å) lies 33 meV per Co higher. The list leaves out further states, from +38 up."]}}